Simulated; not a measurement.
{"formula": "Y3Ni2IrIn3", "space_group": "P-62m", "property": "relaxed structure and formation energy", "method": {"name": "r²SCAN", "program": "dft", "known_error": "On alloys and other crystals with few anions or none in our tests, it missed measured formation enthalpies by 0.05 eV per atom and volumes by 1.5% on average. Its competing phases and elements may have used any of our builds. Put on one zero, their energies agreed within 0.13 meV per atom in nine of ten, but about one magnetic run in fifty ended in another state."}, "notes": ["A learned potential took the relaxation's first steps, and DFT finished it. No distortion of lower symmetry was looked for, except any that an order of spins or orbitals brings, so the crystal may be unstable against one.", "The values with spin–orbit coupling rest on a further run, with no atom moved. All the others leave it out.", "The hull is built from a list of measured and predicted phases of these elements, in the same method. Most of those were relaxed by a learned potential and then loosely by DFT, which in a few left the potential's cell as it was.", "In our tests the cohesive energies of 22 transition metals missed by 0.4 eV per atom on average, and a compound carries its elements' errors in proportion.", "The states at the Fermi level are averaged over about 0.1 eV.", "The formation energy is relative to hcp Y (ferromagnetic in r²SCAN, unlike the real metal; the moments lower that metal by about 40 meV per Y atom), ferromagnetic fcc Ni, fcc Ir and tetragonal In.", "Our list of phases has no other structure of this formula, so none was compared."], "structure": {"cell": {"a": 7.382, "c": 3.946}, "sites": [["Y", "3f", 0.4043, 0, 0], ["Ni", "2d", "1/3", "2/3", 0.5], ["Ir", "1a", 0, 0, 0], ["In", "3g", 0.7376, 0, 0.5]], "relaxed_in": "r²SCAN", "before_relaxation": {"source": "a calculated one from the Open Quantum Materials Database", "space_group": "P-62m", "cell": {"a": 7.427, "c": 3.961}, "sites": [["Y", "3f", 0.4041, 0, 0], ["Ni", "2d", "1/3", "2/3", 0.5], ["Ir", "1a", 0, 0, 0], ["In", "3g", 0.7371, 0, 0.5]]}}, "values": {"formation_energy_eV_per_atom": -0.589, "energy_above_hull_meV_per_atom": 57, "cohesive_energy_eV_per_atom": 4.59, "band_gap_eV": 0.0, "states_at_fermi_level_per_eV_per_atom": 0.84, "unenhanced_sommerfeld_coefficient_mJ_per_K2_per_mol_of_atoms": 1.97, "density_g_per_cm3": 8.21, "volume_Å3_per_atom": 20.69, "magnetic_order": "none", "formation_energy_with_spin_orbit_eV_per_atom": -0.589, "band_gap_with_spin_orbit_eV": 0.0, "states_at_fermi_level_with_spin_orbit_per_eV_per_atom": 0.83, "dimensions_of_bonding": 3, "is_polar": false, "nearest_neighbours_Å": {"Ni–In": 2.76, "Ir–In": 2.77, "Y–Ir": 2.98}, "neighbours": {"Y": "1 Ir at 2.98 Å, 4 Ni at 2.99 Å and 6 In (2 at 3.15 and 4 at 3.28 Å)", "Ni": "3 In at 2.76 Å and 6 Y at 2.99 Å", "Ir": "6 In at 2.77 Å and 3 Y at 2.98 Å", "In": "2 Ni at 2.76 Å, 2 Ir at 2.77 Å, 6 Y (2 at 3.15 and 4 at 3.28 Å) and 2 In at 3.36 Å"}, "shortest_distances_of_other_pairs_Å": {"Y–Y": 3.89, "Ni–Ni": 3.95, "Ir–Ir": 3.95}, "lowest_mixture_of_other_formulas": [{"formula": "Y3NiIr2In3", "space_group": "P-62m", "share_of_atoms": 0.5, "formation_energy_eV_per_atom": -0.743, "structure_is_from": "OQMD"}, {"formula": "Y3Ni2In4", "space_group": "P-6", "share_of_atoms": 0.25, "formation_energy_eV_per_atom": -0.593, "structure_is_by_analogy": true}, {"formula": "Y2Ni2In", "space_group": "Cmmm", "share_of_atoms": 0.139, "formation_energy_eV_per_atom": -0.537, "structure_is_from": "the Materials Project"}, {"formula": "YNi2In", "space_group": "Pmma", "share_of_atoms": 0.111, "formation_energy_eV_per_atom": -0.466, "structure_is_by_analogy": true}], "energy_above_that_mixture_meV_per_atom": 57}, "notes_on_the_results": {"notes": ["No lower state came from starting with parallel or opposed spins."]}, "run_times": {"relaxation_and_ground_state": ["The learned potential PET-OMat, first guess at the structure, which DFT may not use (9 atoms): 7 s on 4 vCPUs (AMD EPYC).", "r²SCAN single point, 15 runs: from 12 s (9 atoms, 225 k-points, light settings) to 45 s (18 atoms, 5×5×5 k-mesh, spin-polarised, light settings) on 4 vCPUs (AMD EPYC), summing to 6.1 min.", "r²SCAN single point, 4 runs (18 atoms, spin-polarised, light settings): from 12 s (5×5×5 k-mesh) to 35 s (162 k-points) on 16 vCPUs (AMD EPYC), summing to 96 s.", "r²SCAN relaxation (9 atoms, 250 k-points, 6 steps): 33 s on 4 vCPUs (AMD EPYC).", "r²SCAN relaxation (9 atoms, 637 k-points, 5 steps): 18 s on 16 vCPUs (AMD EPYC).", "r²SCAN single point with band energies (9 atoms, 270 k-points, bands at 128 k-points): 11 s on 16 vCPUs (AMD EPYC).", "r²SCAN single point with density of states (9 atoms, 128 k-points, 1,024-point k-mesh for the density of states): 26 s on 4 vCPUs (AMD EPYC).", "r²SCAN+SOC single point with density of states (9 atoms, 128 k-points, 1,024-point k-mesh for the density of states): 19 s on 16 vCPUs (AMD EPYC).", "Together these used 67 vCPU-minutes."]}}